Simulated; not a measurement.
{"formula": "CdFe2O4", "space_group": "Fd-3m", "property": "electronic permittivity and Born charges", "method": {"name": "HSE06 perturbation theory, with the ions held, on the structure from r²SCAN+U (U = 2.5 eV on Fe), in its magnetic order and averaged over that order's domains", "program": "dft", "known_error": "In our tests of HSE06 on 15 magnetic insulators, beside four in which it gave no value or didn't finish, the electronic permittivity was typically 6% from the measured one, and no crystal's mean error was much over 10%, except in two compounds of Eu, whose values were 20 and 51% too high."}, "notes": ["The indices and the reflectance, at normal incidence, hold well below the gap and above the vibrations, and the polarisability is by Clausius and Mossotti's relation.", "Tensors have x along a and y in the plane of a and b, and a Born tensor is that of the atom at its site's listed position, with a row for each direction of the field.", "The structure's stability wasn't tested in HSE06.", "The remaining notes are on the crystal's structure and ground state.", "In our tests on oxides, the gap in r²SCAN with a U missed measured ones by 0.5 eV on average, and was about as often too wide as too narrow.", "r²SCAN+U can choose the wrong magnetic order, or give one to a crystal that really has none."], "caution": "The crystal's structure or ground state is in some doubt; see the notes after the results.", "values": {"electronic_permittivity": 4.9, "refractive_index": 2.21, "principal_refractive_indices": [2.214, 2.214, 2.214], "birefringence": 0.0, "reflectance_below_the_gap": 0.143, "electronic_polarisability_Å3_per_formula_unit": 11.2, "electronic_permittivity_tensor": [[4.9, 0, 0], [0, 4.9, 0], [0, 0, 4.9]], "born_charges_e": [{"site": "Cd", "mean": 2.47}, {"site": "Fe", "mean": 3.65, "tensor": [[3.65, 0.72, 0.72], [0.72, 3.65, 0.72], [0.72, 0.72, 3.65]]}, {"site": "O", "mean": -2.44, "tensor": [[-2.44, -0.01, -0.01], [-0.01, -2.44, -0.01], [-0.01, -0.01, -2.44]]}]}, "measured": ["Measured: refractive index 2.39 (at 589 nm)."], "structure": {"origin_choice": 2, "cell": {"a": 8.733}, "sites": [["Cd", "8a", 0.125, 0.125, 0.125], ["Fe", "16d", 0.5, 0.5, 0.5], ["O", "32e", 0.2673, 0.2673, 0.2673]], "relaxed_in": "r²SCAN+U (U = 2.5 eV on Fe)", "starting_structure": "a calculated one from the Materials Project"}, "ground_state": {"method": "r²SCAN+U", "program": "dft", "energy_above_hull_meV_per_atom": 15, "magnetic_order": "antiferromagnetic"}, "notes_on_the_results": {"notes": ["The remaining notes are on the crystal's structure and ground state.", "In its magnetic order, a distortion strains the crystal by up to 0.5%, which is averaged out in the structure that is given."]}, "run_times": {"this_property": ["HSE06 single point (28 atoms, 18 k-points, spin-polarised): 49 s on 16 vCPUs (Intel Xeon).", "HSE06 DFPT permittivity and Born charges with their ground state (28 atoms, 18 k-points, further k-points of its own for the field's response, spin-polarised): 10 min on 32 vCPUs (Intel Xeon).", "Together these used 5.6 vCPU-hours."]}}